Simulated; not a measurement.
{"formula": "As2O5", "space_group": "P4_12_12", "property": "large polarons", "method": {"name": "r²SCAN, by Fröhlich's model and Feynman's solution of it, from the band masses, the Born charges and the vibrations at Γ", "program": "dft", "known_error": "In our tests on six simple semiconductors and halides, the electrons' coupling lay within 20% of the value that follows from measurements in five (listed by Devreese, arXiv:cond-mat/0004497) and was half of it in CuCl (whose measured phonon we took from memory), and holes, edges of d or f bands and compounds of Pb, Bi or Po weren't tested."}, "notes": ["Spin–orbit coupling is left out. Where an edge is made of the levels of As, other than s levels, it can change that carrier's mass severalfold, and the other values change with the mass.", "Masses are in electron masses, at the polar phonons' energy from each band edge, and α is the Fröhlich coupling. The model leaves out short-range forces, which can trap a carrier whatever its α.", "The remaining notes are on the crystal's structure and ground state.", "A measured crystal that otherwise matches it is reported with a distortion to a lower symmetry, which the calculated one lacks.", "The gap in r²SCAN is typically 20 to 30% too narrow, by our tests."], "caution": "Some of these results are doubtful; see the notes after them.", "structure": {"cell": {"a": 8.609, "c": 4.634}, "sites": [["As", "4a", 0.0978, 0.0978, 0], ["As", "4a", 0.7159, 0.7159, 0], ["O", "4a", 0.4444, 0.4444, 0], ["O", "8b", 0.0244, 0.7552, 0.6742], ["O", "8b", 0.1554, 0.264, 0.7692]], "relaxed_in": "r²SCAN", "starting_structure": "a measured one from the Crystallography Open Database"}, "values": {"electron_frohlich_coupling": 1.62, "electron_polaron_binding_meV": 123, "electron_polaron_mass_m_e": 0.54, "hole_frohlich_coupling": 5.39, "hole_polaron_binding_meV": 437, "hole_polaron_mass_m_e": null, "mean_longitudinal_polar_phonon_meV": 75}, "ground_state": {"method": "r²SCAN", "program": "dft", "energy_above_hull_meV_per_atom": 0, "magnetic_order": "none"}, "notes_on_the_results": {"notes": ["ε∞ is 3.37 and ε₀ is 8.96, and 1/ε∞ − 1/ε₀, as a mean over directions, is 0.185. The longitudinal polar modes that screen most lie between 46 and 118 meV.", "Electrons, at Γ: the conductivity mass is 0.40, and α uses ⟨√m⟩² = 0.40. Summed over the polar modes, α is 1.62, and with a mean phonon of 75 meV the length √(ħ/2mω) is 11.3 Å. The polaron is bound by 123 meV, and its mass is 0.54.", "Holes, at Γ: the conductivity mass is 4.3, and α uses ⟨√m⟩² = 4.5. Summed over the polar modes, α is 5.39, and with a mean phonon of 75 meV the length √(ħ/2mω) is 3.4 Å. The polaron is bound by 437 meV, and its mass is 23. With the band's anisotropy, the coupling is taken to add to the polaron's mass as α = 5.56 would in a round band. The polaron's mass counts as no value, since at so strong a coupling it rises steeply with any error in α, and the carrier may trap itself.", "The lowest vibration at Γ, at 24 cm⁻¹, is too near zero to tell whether the crystal would distort.", "The stiffness against its softest strain is too small, or too uncertain, to tell whether the structure is mechanically stable."]}, "run_times": {"this_property": ["r²SCAN DFPT Γ-point phonons, permittivity and Born charges with their ground state (28 atoms, 54 k-points, further k-points of its own for the field's response): 1.9 min on 16 vCPUs (AMD EPYC).", "r²SCAN single point with band energies (28 atoms, 24 k-points, bands at 49 k-points): 53 s on 4 vCPUs (Intel Xeon 6975P-C).", "Together these used 34 vCPU-minutes."]}}